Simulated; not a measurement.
{"material": "amorphous Si₆₀Al₄₀ oxynitride with 11% N", "nominal_atomic_percent": {"Al": 14.78, "N": 6.94, "O": 56.11, "Si": 22.17}, "how_its_cells_were_made": "The learned potential PET-MAD-S 1.6 cooled 6 melts of about 101 atoms (starting temperature 4000 to 4200 K) at 88 to 93 K/ps, with its pressure corrected to DFT's, to 45% of their starting temperature, and then to 300 K in a few ps. VASP, in r²SCAN+rVV10 without spin, then relaxed each glass's atoms and volume at 0 K. Springs kept the hot anions from pairing. So fast a quench leaves more disorder than a real glass has, and the composition may really crystallise or unmix.", "cells": 6, "density": {"method": "The volume that VASP's r²SCAN+rVV10 gave after the learned potential's quench.", "known_error": "It was 4% from the measured density (root mean square) in 45 oxide glasses and dense films.", "g_per_cm3": 2.59}, "thermal_conductivity": {"method": "Calculated by the harmonic theory of Allen and Feldman, in r²SCAN+rVV10 without spin, by our plane-wave PAW DFT code. That relaxed each cell's atoms again at its volume, to 0.003 eV/Å, and found its force constants by perturbation theory, at 500 eV and Γ. They were interpolated to 4×4×4 wavevectors, with the long-ranged forces of the Born charges. A mode's diffusivity sums its couplings to the others by the heat flux, and we gave that sum's delta function a Gaussian's standard deviation of 1.5 to 1.6 meV, which is four spacings of the lower half of the modes. The modes have Bose–Einstein statistics, and the structure is frozen at every temperature. Anharmonicity, the long free paths of sound waves, any electrons' heat and a film's interfaces are left out.", "known_error": "It usually reads low, and it failed its check on films. For about 55 bulk oxide glasses at room temperature, it gave a median 0.8 of the measured value, and 0.65 to 1.1 for eight in ten. About a quarter of those were measured as diffusivities, which we multiplied by our own heat capacities. For 19 oxide and nitride films the median was 0.8 too, but that range was 0.5 to 1.6, and it predicted the changes between one laboratory's films no better than assuming none. In–Zn and In–Ga–Zn oxides read 0.45 to 0.75, and no oxide of Hf or Zr could be checked. Other temperatures are nearly unchecked, and the cold values can be much lower still, as Si₃N₄'s was at 100 K.", "numerical_tests": "In tests on three to fourteen oxide cells each, other k-points, a higher cutoff or HSE06 moved the value at 300 K by under 2%. Twice the atoms moved Al₂O₃'s by 2%, and SiO₂'s by −1 ± 8%. VASP's force constants, with our own sum, agreed within 3% in two cells.", "cautions": ["Some of these results are doubtful; see the notes after them."], "at_300_k_w_per_m_k": 1.04, "its_standard_error_over_the_cells": 0.03, "by_cell_at_300_k_w_per_m_k": {"1": 0.972, "2": 1.02, "3": 0.97, "4": 1.12, "5": 1.12, "6": 1.06}, "thermal_diffusivity_at_300_k_mm2_per_s": 0.538, "by_temperature_w_per_m_k": {"100 K": 0.471, "150 K": 0.688, "200 K": 0.845, "250 K": 0.959, "300 K": 1.04, "400 K": 1.16, "500 K": 1.23, "600 K": 1.27}, "notes_on_the_results": {"cautions": ["In cell 4, some interpolated modes away from Γ are imaginary, and are left out."]}}, "minimum_thermal_conductivity": {"method": "Cahill and Pohl's formula, for comparison, with the speeds of sound from Voigt's averages of VASP's r²SCAN+rVV10 elastic constants. For those a learned potential proposed how the ions follow a strain.", "known_error": "For about 75 oxides and nitrides, the value at 300 K was a median 1.0 times the measured one, and 0.7 to 1.6 for eight in ten. Such cells' Young's moduli average about a fifth under the measured ones, so the speeds are probably a tenth low.", "longitudinal_and_transverse_speeds_km_per_s": [6.98, 3.99], "at_300_k_w_per_m_k": 1.2, "at_high_temperature_w_per_m_k": 1.5}, "thermodynamics": {"method": "Our harmonic sums over the same r²SCAN+rVV10 modes of our DFT code, at constant volume.", "known_error": "They weren't checked against measurements. They leave out anharmonicity, expansion, the glass transition and the configurational entropy.", "heat_capacity_j_per_g_k": {"100 K": 0.245, "150 K": 0.404, "200 K": 0.541, "250 K": 0.655, "300 K": 0.75, "400 K": 0.892, "500 K": 0.985, "600 K": 1.05}, "vibrational_entropy_at_300_k_j_per_k_and_mole_of_atoms": 13.5, "zero_point_energy_mev_per_atom": 100.0}, "vibrations": {"method": "Our sums over the same harmonic r²SCAN+rVV10 modes and Allen–Feldman diffusivities of our DFT code, with the cells pooled. A participation ratio is 1 where all atoms share a mode's energy equally.", "known_error": "They weren't checked against measurements. In four cells of various glasses, VASP's wavenumbers agreed within about 5 cm⁻¹ (root mean square). So small a cell describes the lowest band poorly, and overstates a localised mode's participation ratio.", "columns": ["per cent of the modes", "their mean diffusivity in mm²/s", "per cent of the conductivity at 300 K", "their mean participation ratio at Γ", "per cent of the infrared intensity at Γ, by the Born charges of every cell"], "by_wavenumber_per_cm": {"0 to 100": [4.0, 1.065, 13.0, 0.41, 0.2], "100 to 200": [11.3, 0.78, 25.9, 0.49, 0.8], "200 to 300": [13.3, 0.621, 22.6, 0.47, 2.5], "300 to 400": [13.5, 0.497, 16.4, 0.48, 5.8], "400 to 500": [11.0, 0.388, 9.1, 0.47, 9.0], "500 to 600": [7.7, 0.334, 4.6, 0.37, 6.0], "600 to 700": [7.5, 0.342, 3.7, 0.34, 8.5], "700 to 800": [8.1, 0.232, 2.2, 0.29, 9.3], "800 to 900": [5.8, 0.165, 0.9, 0.19, 12.8], "900 to 1000": [4.3, 0.12, 0.4, 0.1, 11.1], "1000 to 1100": [6.5, 0.2, 0.7, 0.15, 19.7], "1100 to 1200": [5.1, 0.259, 0.5, 0.15, 12.4], "1200 to 1300": [1.6, 0.194, 0.1, 0.06, 2.0]}}, "dielectric_response": {"method": "Perturbation theory in r²SCAN+rVV10 by our DFT code, on a shifted 2×2×2 mesh, with the ions' part from the harmonic modes at Γ. One soft mode can dominate that part in a cell, so these are medians over every cell.", "known_error": "These weren't themselves checked against measurements. In 356 oxide cells both constants were a median 2% above those of a method in VASP, whose static constant erred by about 25% against measured oxides. That one was 1.6 to 1.8 times too high for five of nine films with much La or Zr, and only 0.4 to 0.6 of the four highest measured constants, those of Nb₂O₅, SrTa₂O₆, LaLuO₃ and a bismuth borate.", "electronic_dielectric_constant": 2.56, "static_dielectric_constant": 5.66, "mean_born_charges_e": {"Al": 2.72, "N": -2.02, "O": -1.71, "Si": 3.16}}, "run_times": ["r²SCAN+rVV10 relaxation, perturbation theory with a field and Allen–Feldman sums in our DFT code, 6 runs (100 to 103 atoms): 344 to 465 s each on 16 vCPUs (AMD EPYC)."]}